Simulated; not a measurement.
{"material": "amorphous SiO₂/largely crystalline HfO₂ with an oxide layer of 75% Y and 25% Ga", "family": "dipole layers between amorphous silica and largely crystalline hafnia", "design": {"dopant": "Ga", "codopant": "Y", "share": 75}, "added_cations_1e14_per_cm2": {"Ga": 1.81, "Y": 5.44}, "method": "Learned potentials made this structure. NEP89 quenched the two films, and PET-MAD relaxed them, and then, with every mass set to 25 u, melted the middle of the stack at 5000 K, held it at 3200 K for 4.5 ps, cooled it to 1400 K in 9 ps and then to 100 K, and relaxed it. r²SCAN at 500 eV (PAW, Γ point, dipole correction) then relaxed it for up to 12 steps, towards 0.12 eV/Å. Atoms tagged 0 stayed where the potentials put them, and those tagged 2 moved as one body. The undoped stacks' and crystalline oxides' values were calculated beforehand in the DFT code, with the same PAW files. A threshold shift is the vacuum step of a blank, which is the same stack with a layer of HfO₂, less this stack's.", "check_against_measurements": "This method missed its check: for six elements, differences between mean shifts were 0.32 V off, where 0.25 was allowed and predicting no change gives 0.44. That supports a large change's direction, and not its size. The other quantities are unchecked. No measured shift was compared for Ga. Measured with Y alone, in other stacks: −0.14 V for 0.1 nm of its oxide, and −0.22 V for 0.7 nm (Zheng et al., IEEE Transactions on Electron Devices, 2022).", "limits": "There is no silicon channel, gate metal or fixed charge, and the layer was put at the interface by hand. The potentials have no explicit long-range electrostatics. PET-MAD's energies favour large dipoles more than r²SCAN's do, so it probably exaggerates differences between layers. The slab's free faces can set its gap. The melt's height is fixed by an assumed volume for each oxide, which the added thickness mostly repeats.", "note": "This is one small glass. Its step scatters from glass to glass by 0.6 to 1.2 V, depending on the layer, so only the mean of many is a prediction. A state's shares are as the DFT code divides it among the atoms, and another division would give other shares.", "zero_of_the_shifts": "The blank only adds HfO₂ to HfO₂, which should shift nothing, yet its vacuum step lies 0.26 ± 0.05 V from that of the stack with no layer, for an unknown cause. So the zero of these shifts is unsure by about that much, and those from the blank were mostly more negative than the measured ones. This layer's mean shift is negative from the blank and positive from the stack with no layer, so the calculation doesn't show which way it moves a threshold.", "threshold_shift_of_all_cells_V": {"mean": -0.229, "standard_error": 0.067, "cells": 128, "mean_from_the_stack_with_no_layer": 0.036}, "r2SCAN": {"vacuum_step_hafnia_less_silica_eV": -1.146, "slab_gap_eV": 3.988, "highest_filled_state_shares": {"Si": 0.01, "O": 0.95, "Hf": 0.02, "Y": 0.01, "Ga": 0.02}, "lowest_empty_state_shares": {"Si": 0.0, "O": 0.4, "Hf": 0.57, "Y": 0.03, "Ga": 0.0}, "threshold_shift_V": -0.273, "largest_force_left_eV_per_angstrom": 0.086, "dopants": {"Ga": {"effective_coordination_number": 3.54, "oxygen_bond_angstrom": 1.844, "share_of_its_oxygens_on_Si": 0.5, "share_of_its_oxygens_on_Hf": 0.38}, "Y": {"effective_coordination_number": 5.2, "oxygen_bond_angstrom": 2.257, "share_of_its_oxygens_on_Si": 0.35, "share_of_its_oxygens_on_Hf": 0.73}}, "Si_O_Si_bridges": 43, "oxygens_on_one_Si": 10, "O_O_bonds": 0}, "structure_from_the_learned_potentials": {"cell_angstrom": [10.5, 10.5, 29.0], "elements": "Si O O Si Si Si Si O O Si Si O Si O O O O O O Si O O Si O O O O Si O Si O Si O O O O O O Si O O O Si O Si O Si Si O Si O Si Si O O Si O O O O O O O Si O Si O O O O O O O O O Hf Hf Hf O O O Hf O Hf O Hf O Hf Hf Hf O O O Hf O O Hf Hf O O Hf Hf O O O Hf O O Hf O O Hf O O O O O Hf Hf O O Hf O O Hf O O Hf Hf O O O O O O O O O O O Hf O O O O Y O O Ga O O Y O Y Y O Ga O O Y O O O Y", "tags": "00011000001101010111011001100101111101110100111110001101111001001010101012121222221222212211211211212121112211121121212211221222211121121121112211111111111111111111", "positions_angstrom": [[0.76, 0.581, 5.892], [4.452, 4.374, 8.058], [8.65, 3.185, 6.781], [4.532, 1.813, 13.658], [9.827, 4.985, 10.529], [4.683, 7.5, 6.592], [5.706, 1.906, 5.985], [0.191, 9.733, 6.599], [2.17, 0.05, 5.24], [8.631, 1.666, 6.192], [6.074, 6.866, 10.508], [4.499, 6.846, 10.274], [9.533, 9.768, 7.742], [9.311, 0.453, 17.381], [4.379, 6.017, 5.979], [2.498, 6.95, 15.135], [1.183, 1.844, 6.818], [1.69, 0.214, 10.926], [8.582, 5.869, 11.128], [8.209, 0.745, 12.292], [5.341, 3.475, 5.72], [5.767, 10.075, 9.172], [7.728, 5.925, 12.522], [3.704, 10.429, 7.495], [3.813, 7.754, 7.948], [4.322, 9.818, 11.341], [0.542, 6.058, 10.691], [9.352, 4.511, 7.385], [2.787, 3.875, 6.082], [3.099, 6.778, 13.597], [4.206, 8.718, 5.601], [9.221, 3.443, 13.046], [10.295, 9.973, 9.148], [8.264, 4.728, 13.47], [10.055, 3.83, 11.67], [6.845, 0.326, 11.474], [7.197, 1.58, 5.442], [6.443, 8.326, 11.146], [3.252, 4.301, 9.164], [6.205, 5.694, 11.716], [8.646, 0.603, 7.435], [3.834, 3.977, 10.6], [1.56, 3.396, 7.029], [2.054, 3.38, 8.574], [3.248, 7.137, 9.29], [5.49, 0.612, 14.268], [1.169, 7.465, 11.198], [3.259, 0.569, 11.12], [2.162, 8.046, 10.033], [7.62, 7.162, 7.74], [9.89, 1.242, 5.199], [4.726, 0.668, 8.525], [5.846, 9.789, 10.758], [3.463, 1.423, 12.467], [8.622, 8.436, 7.737], [0.182, 10.106, 10.708], [6.974, 6.718, 9.181], [3.86, 1.273, 9.758], [3.645, 2.012, 15.021], [9.582, 4.357, 8.981], [0.354, 4.46, 6.75], [0.061, 8.624, 11.369], [4.675, 0.869, 5.265], [4.265, 4.461, 6.434], [9.554, 0.504, 11.422], [3.661, 10.243, 5.87], [2.534, 5.746, 9.02], [8.454, 5.859, 7.156], [2.011, 7.404, 12.566], [5.608, 1.663, 7.602], [8.153, 2.327, 12.576], [6.298, 7.531, 6.853], [5.074, 9.0, 15.84], [6.579, 1.565, 23.799], [6.167, 5.935, 17.378], [5.141, 1.564, 22.273], [4.332, 0.238, 16.219], [10.397, 5.059, 22.269], [6.254, 10.313, 21.986], [9.024, 5.058, 23.737], [3.728, 6.819, 21.793], [10.391, 1.563, 22.27], [9.373, 3.511, 18.21], [5.139, 8.565, 22.278], [3.726, 10.317, 21.79], [7.727, 10.312, 23.371], [8.986, 3.304, 21.785], [2.805, 6.598, 19.739], [7.729, 6.812, 23.371], [7.73, 3.309, 23.369], [0.993, 10.362, 18.905], [4.581, 7.42, 13.729], [3.768, 8.569, 23.751], [0.862, 3.156, 19.162], [4.72, 5.309, 20.1], [8.98, 6.814, 21.786], [2.877, 10.397, 19.84], [6.085, 10.462, 19.078], [1.327, 8.564, 23.798], [10.396, 4.836, 20.215], [2.477, 6.814, 23.375], [8.137, 3.302, 19.741], [6.262, 3.312, 21.978], [10.139, 1.774, 20.152], [6.138, 0.779, 17.196], [4.105, 3.251, 19.595], [1.013, 3.311, 21.978], [6.585, 5.06, 23.798], [9.333, 10.399, 19.51], [9.957, 8.53, 20.179], [3.25, 6.964, 17.791], [2.478, 3.312, 23.372], [2.404, 4.488, 19.353], [2.412, 1.947, 19.789], [1.006, 6.814, 21.985], [5.449, 8.697, 20.09], [1.004, 10.315, 21.984], [9.6, 6.588, 19.562], [2.474, 10.315, 23.375], [9.02, 8.564, 23.741], [7.647, 7.212, 13.407], [0.831, 0.298, 17.032], [3.77, 1.564, 23.747], [3.735, 3.31, 21.789], [5.84, 3.972, 16.988], [6.254, 6.815, 21.987], [1.333, 5.061, 23.798], [10.391, 8.564, 22.271], [5.146, 5.061, 22.274], [7.664, 1.161, 19.674], [5.311, 3.117, 13.129], [7.887, 5.396, 19.832], [8.976, 10.314, 21.784], [4.064, 10.295, 18.272], [7.81, 9.087, 18.694], [6.58, 8.563, 23.801], [4.064, 3.036, 17.602], [2.531, 8.488, 20.152], [1.327, 1.567, 23.799], [4.49, 4.752, 15.724], [1.328, 7.045, 16.856], [4.943, 1.371, 20.177], [3.773, 5.063, 23.743], [9.02, 1.558, 23.744], [0.876, 5.169, 16.376], [6.452, 8.908, 14.005], [3.225, 5.2, 13.215], [0.983, 6.71, 18.826], [4.514, 4.438, 12.196], [6.267, 3.442, 18.951], [0.145, 8.707, 16.671], [9.304, 4.416, 16.197], [9.098, 6.681, 17.556], [7.797, 0.924, 15.779], [2.626, 3.687, 15.979], [8.155, 10.495, 13.698], [8.77, 8.478, 17.045], [9.979, 3.133, 14.434], [7.711, 9.125, 15.784], [6.28, 6.733, 19.396], [2.411, 10.265, 16.046], [1.187, 2.343, 17.265], [7.418, 3.208, 16.066], [4.626, 6.918, 16.064]]}, "structure_after_r2SCAN": {"cell_angstrom": [10.5, 10.5, 29.0], "elements": "Si O O Si Si Si Si O O Si Si O Si O O O O O O Si O O Si O O O O Si O Si O Si O O O O O O Si O O O Si O Si O Si Si O Si O Si Si O O Si O O O O O O O Si O Si O O O O O O O O O Hf Hf Hf O O O Hf O Hf O Hf O Hf Hf Hf O O O Hf O O Hf Hf O O Hf Hf O O O Hf O O Hf O O Hf O O O O O Hf Hf O O Hf O O Hf O O Hf Hf O O O O O O O O O O O Hf O O O O Y O O Ga O O Y O Y Y O Ga O O Y O O O Y", "tags": "00011000001101010111011001100101111101110100111110001101111001001010101012121222221222212211211211212121112211121121212211221222211121121121112211111111111111111111", "positions_angstrom": [[0.76, 0.581, 5.892], [4.452, 4.374, 8.058], [8.65, 3.185, 6.781], [4.502, 1.836, 13.586], [9.818, 4.973, 10.514], [4.683, 7.5, 6.592], [5.706, 1.906, 5.985], [0.191, 9.733, 6.599], [2.17, 0.05, 5.24], [8.631, 1.666, 6.192], [6.052, 6.873, 10.505], [4.475, 6.887, 10.282], [9.533, 9.768, 7.742], [9.109, 0.39, 17.151], [4.379, 6.017, 5.979], [2.419, 6.929, 14.965], [1.183, 1.844, 6.818], [1.698, 0.18, 10.901], [8.57, 5.838, 11.122], [8.206, 0.732, 12.221], [5.341, 3.475, 5.72], [5.74, 10.03, 9.124], [7.7, 5.878, 12.5], [3.704, 10.429, 7.495], [3.813, 7.754, 7.948], [4.347, 9.836, 11.335], [0.505, 6.067, 10.624], [9.352, 4.511, 7.385], [2.787, 3.875, 6.082], [3.029, 6.692, 13.456], [4.206, 8.718, 5.601], [9.236, 3.408, 13.001], [10.292, 9.984, 9.135], [8.269, 4.688, 13.444], [10.062, 3.81, 11.635], [6.874, 0.37, 11.327], [7.197, 1.58, 5.442], [6.436, 8.337, 11.152], [3.254, 4.297, 9.159], [6.193, 5.668, 11.669], [8.646, 0.603, 7.435], [3.872, 3.952, 10.566], [1.56, 3.396, 7.029], [2.054, 3.38, 8.574], [3.231, 7.143, 9.279], [5.466, 0.638, 14.156], [1.123, 7.477, 11.109], [3.257, 0.561, 11.089], [2.102, 8.065, 9.936], [7.62, 7.162, 7.74], [9.89, 1.242, 5.199], [4.726, 0.668, 8.525], [5.857, 9.798, 10.711], [3.441, 1.466, 12.39], [8.622, 8.436, 7.737], [0.181, 10.109, 10.689], [6.966, 6.739, 9.182], [3.858, 1.275, 9.739], [3.546, 1.98, 14.899], [9.582, 4.357, 8.981], [0.354, 4.46, 6.75], [0.016, 8.626, 11.33], [4.675, 0.869, 5.265], [4.265, 4.461, 6.434], [9.59, 0.545, 11.402], [3.661, 10.243, 5.87], [2.535, 5.741, 9.028], [8.454, 5.859, 7.156], [2.007, 7.416, 12.438], [5.608, 1.663, 7.602], [8.146, 2.304, 12.562], [6.298, 7.531, 6.853], [4.813, 8.968, 15.54], [6.398, 1.509, 23.558], [6.047, 5.812, 17.154], [4.96, 1.508, 22.032], [4.121, 0.184, 16.045], [10.215, 5.004, 22.028], [6.072, 10.257, 21.746], [8.843, 5.002, 23.496], [3.546, 6.764, 21.553], [10.21, 1.508, 22.03], [9.195, 3.476, 17.995], [4.957, 8.509, 22.038], [3.544, 10.261, 21.55], [7.545, 10.256, 23.13], [8.804, 3.248, 21.545], [2.636, 6.552, 19.511], [7.548, 6.756, 23.131], [7.548, 3.253, 23.128], [0.803, 10.322, 18.636], [4.555, 7.217, 13.552], [3.587, 8.513, 23.51], [0.696, 3.108, 18.958], [4.558, 5.248, 19.872], [8.798, 6.758, 21.546], [2.662, 10.332, 19.613], [5.907, 10.402, 18.887], [1.146, 8.508, 23.558], [10.245, 4.784, 19.981], [2.295, 6.758, 23.135], [7.955, 3.236, 19.517], [6.081, 3.256, 21.737], [9.954, 1.72, 19.918], [5.934, 0.719, 17.021], [3.934, 3.194, 19.362], [0.832, 3.256, 21.737], [6.404, 5.004, 23.558], [9.159, 10.345, 19.277], [9.787, 8.479, 19.939], [3.126, 6.948, 17.599], [2.297, 3.256, 23.132], [2.236, 4.439, 19.092], [2.228, 1.892, 19.58], [0.824, 6.758, 21.744], [5.262, 8.611, 19.862], [0.822, 10.259, 21.744], [9.441, 6.535, 19.333], [2.293, 10.259, 23.134], [8.839, 8.508, 23.501], [7.592, 7.148, 13.399], [0.619, 0.281, 16.774], [3.588, 1.508, 23.507], [3.553, 3.254, 21.549], [5.645, 3.87, 16.756], [6.073, 6.759, 21.747], [1.151, 5.005, 23.558], [10.209, 8.509, 22.03], [4.964, 5.005, 22.034], [7.486, 1.102, 19.454], [5.292, 3.152, 13.112], [7.727, 5.317, 19.641], [8.794, 10.259, 21.544], [3.866, 10.209, 18.064], [7.624, 9.04, 18.489], [6.399, 8.507, 23.561], [3.865, 2.966, 17.386], [2.311, 8.436, 19.947], [1.146, 1.511, 23.559], [4.275, 4.716, 15.545], [1.211, 7.049, 16.634], [4.768, 1.32, 19.943], [3.592, 5.007, 23.503], [8.838, 1.503, 23.503], [0.69, 5.204, 16.16], [6.313, 8.846, 13.828], [3.043, 5.112, 13.067], [0.817, 6.669, 18.583], [4.478, 4.452, 12.174], [6.089, 3.377, 18.713], [-0.056, 8.641, 16.449], [9.109, 4.425, 16.026], [8.84, 6.627, 17.381], [7.57, 0.874, 15.593], [2.398, 3.658, 15.774], [8.098, 10.401, 13.572], [8.582, 8.421, 16.845], [10.016, 3.109, 14.368], [7.446, 9.043, 15.644], [6.133, 6.653, 19.173], [2.198, 10.212, 15.814], [1.013, 2.304, 17.058], [7.252, 3.145, 15.853], [4.539, 6.861, 15.909]]}, "run_times": ["melt and quench of 2 cells with the learned potential PET-MAD, 64 runs (164 atoms): 2,831 to 5,038 s each on 4 vCPUs (AMD EPYC, Intel Xeon).", "r²SCAN relaxation, 128 runs (164 atoms): 103 to 878 s each on 16 vCPUs (AMD EPYC, Intel Xeon).", "HSE06 single point, 4 runs (164 atoms): 434 to 702 s each on 16 vCPUs (AMD EPYC, Intel Xeon)."]}